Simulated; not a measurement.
{"formula": "GeSi3O8", "space_group": "P3_221", "property": "lattice thermal conductivity", "of": {"temperature_K": 300}, "method": {"name": "the phonons' Boltzmann equation with three-phonon, four-phonon and isotope scattering, and wave-like tunnelling between branches, on forces from r²SCAN", "program": "The DFT code, phono3py 4.13 and FourPhonon 1.3, with our own scripts for the force constants", "known_error": "In our test of r²SCAN near 300 K on 44 crystals that are bonded in three dimensions, it lay typically 13% above single crystals' measured values and 50% above polycrystals', and one in ten was off by a factor of 2."}, "notes": ["The conductivity is the ordered model's. Scattering by disorder is left out, so the disordered alloy's may be several times lower, above all where it mixes unlike masses.", "The conductivity is a mean over directions, for the perfect lattice as it is at 0 K, whether or not that survives to this temperature.", "The force constants were fitted to the forces in 48 randomly displaced supercells, with Born charges found by perturbation theory with r²SCAN.", "The strongest bonds set the cubic forces' share, which says little of a loosely held atom.", "The carriers' medians are weighted by the heat that each mode carries, and that of the free path needn't be the product of the other two. These medians follow whichever modes still carry the heat, so more scattering can raise them.", "Branches are counted from the lowest at each wavevector.", "The phonons' mesh has 175 wavevectors, and a listed mode's share of the heat is that of all its equivalent wavevectors together. The modes nearest Γ also stand for the longer waves that the mesh misses, so their shares, and those of the lowest frequencies, depend on the mesh. The four-phonon rates are sampled at random, so the lifetime and share of a mode that is scattered mostly that way can be far off.", "Tunnelling between branches is in the conductivity, and is left out of the shares of the heat and of the medians. Tunnelling isn't calculated again for any figure in grains, with one isotope or without four-phonon scattering.", "The grains' walls are taken to scatter every phonon.", "Wavevectors q are in the reciprocal axes of the conventional cell.", "The remaining notes are on the crystal's structure and ground state.", "The gap in r²SCAN is typically 20 to 30% too narrow, by our tests."], "caution": "Some of these results are doubtful; see the notes after them.", "structure": {"cell": {"a": 9.877, "c": 5.465}, "sites": [["Ge", "3a", 0.2359, 0, "2/3"], ["Si", "3a", 0.7296, 0, "2/3"], ["Si", "6c", 0.232, 0.5026, 0.6811], ["O", "6c", 0.0582, 0.8527, 0.5585], ["O", "6c", 0.0658, 0.3701, 0.5717], ["O", "6c", 0.1408, 0.7072, 0.2306], ["O", "6c", 0.2095, 0.6407, 0.7957]], "relaxed_in": "r²SCAN", "starting_structure": "an ordered model of a disordered alloy, made by putting other elements into a structure from the Materials Project or the Crystallography Open Database and relaxing it with the learned potential PET-OMat"}, "values": {"conductivity_W_per_m_K": 4.5, "conductivity_by_axis_W_per_m_K": null, "isotopically_pure_conductivity_W_per_m_K": 4.5, "conductivity_in_100_nm_grains_W_per_m_K": 3.1, "lattice_thermal_diffusivity_mm2_per_s": 2.3, "isochoric_heat_capacity_MJ_per_m3_K": 1.99, "heat_carriers": {"median_free_path_nm": 41, "median_speed_km_per_s": 3.5, "median_lifetime_ps": 11, "percent_of_heat_capacity_that_carries_half_the_heat": 0.56}, "frequency_below_which_heat_is_carried_cm-1": {"50%": 57, "90%": 167}, "percent_of_heat_by_frequency_cm-1": {"0 to 25": 5, "25 to 50": 39, "50 to 75": 23, "75 to 100": 11, "100 to 125": 6, "125 to 150": 3, "150 to 175": 4, "175 to 200": 2, "200 to 225": 1, "225 to 250": 1, "over 250": 5}, "percent_of_heat_by_branch": {"1": 17, "2": 26, "3": 21, "4": 3, "5": 2, "6": 2, "7 to 108": 28}, "modes_that_carry_the_most_heat": [{"branch": 3, "at": "q = (1/5, 0, 0)", "equivalent_wavevectors": 6, "frequency_cm-1": 39, "speed_km_per_s": 5.2, "lifetime_ps": 22, "percent_of_heat": 8.0}, {"branch": 2, "at": "q = (1/5, 0, 0)", "equivalent_wavevectors": 6, "frequency_cm-1": 30, "speed_km_per_s": 4.5, "lifetime_ps": 29, "percent_of_heat": 8.0}, {"branch": 2, "at": "q = (0, 1/5, 1/7)", "equivalent_wavevectors": 6, "frequency_cm-1": 48, "speed_km_per_s": 4.0, "lifetime_ps": 29, "percent_of_heat": 5.8}, {"branch": 3, "at": "q = (0, 0, 1/7)", "equivalent_wavevectors": 2, "frequency_cm-1": 50, "speed_km_per_s": 5.4, "lifetime_ps": 33, "percent_of_heat": 5.5}, {"branch": 1, "at": "q = (1/5, 0, 0)", "equivalent_wavevectors": 6, "frequency_cm-1": 24, "speed_km_per_s": 3.0, "lifetime_ps": 38, "percent_of_heat": 4.7}, {"branch": 2, "at": "q = (1/5, 1/5, 1/7)", "equivalent_wavevectors": 12, "frequency_cm-1": 57, "speed_km_per_s": 3.8, "lifetime_ps": 13, "percent_of_heat": 3.7}, {"branch": 2, "at": "q = (0, 0, 1/7)", "equivalent_wavevectors": 2, "frequency_cm-1": 41, "speed_km_per_s": 4.9, "lifetime_ps": 26, "percent_of_heat": 3.5}, {"branch": 2, "at": "q = (1/5, 0, 1/7)", "equivalent_wavevectors": 6, "frequency_cm-1": 44, "speed_km_per_s": 4.2, "lifetime_ps": 15, "percent_of_heat": 3.3}], "heat_capacity_weighted_anharmonic_linewidth_percent_of_frequency": 1.7, "cubic_forces_at_classical_thermal_displacements_percent_of_harmonic": 13, "four_phonon_percent_of_heat_carrying_phonons_scattering": 29, "tunnelling_percent_of_conductivity": 14}, "ground_state": {"method": "r²SCAN", "program": "dft", "energy_above_hull_meV_per_atom": 22, "magnetic_order": "none"}, "notes_on_the_results": {"notes": ["The values by direction aren't settled, since the mesh of phonons is too coarse for them.", "The conductivity would be 47% higher without four-phonon scattering, and unchanged in the relaxation-time approximation.", "Our own correction for the longest sound waves, which phono3py's mesh samples poorly, gives 17% of the conductivity.", "A separate calculation of its harmonic spectrum, by frozen waves, found no imaginary mode at its own wavevectors."]}, "run_times": {"this_property": ["Drawing of randomly displaced supercells: 4 s on 4 vCPUs (Intel Xeon).", "r²SCAN single point, 52 runs: from 9 s (108 atoms, 3 k-points) to 33 s (180 atoms, 4 k-points) on 16 vCPUs, summing to 17 min.", "r²SCAN DFPT permittivity and Born charges with their ground state (36 atoms, 36 k-points, 36-point k-mesh for the density and further k-points of its own for the field's response): 36 s on 16 vCPUs (AMD EPYC).", "phono3py and FourPhonon, phonon Boltzmann transport with three-phonon scattering and randomly sampled four-phonon processes, after a fit of force constants to given forces (36 atoms, 175 three-phonon q-points): 8.4 min on 16 vCPUs (Intel Xeon).", "Together these used 6.9 vCPU-hours."]}}